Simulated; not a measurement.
{"film": "amorphous In–Ga–Zn oxide (In:Ga:Zn = 5:1:6)", "defect": "an oxygen vacancy", "method": "Plane-wave PAW DFT in VASP 6.6.1, with the potentials In_d, Ga_d_GW, Zn, O and H, at 450 eV, in a periodic amorphous cell of about 72 metal atoms, made self-consistent at the one k-point (¼, ¼, ¼). Each run begins with a rough one in PBEsol, which in a charged cell gives a BRMIX warning, as it starts from neutral atoms. Every run is a single point at a structure that r²SCAN relaxed in our DFT code, in a cell that a learned potential had quenched. A defect's structure is a minimum from a search about one site. It needn't be the lowest there, nor its charge the stable one. The cell has one defect for about 100 O, and a uniform background cancels any charge. Its O are matched to the perfect film's by the least movement, which also names any vacant site, and a distance from the defect is from the nearest of that site and its H. r²SCAN and LAK are meta-GGAs, and HSE06 is a screened hybrid. A shift is a core electron's binding energy, as XPS sees it, less its element's mean in the perfect cell. An initial-state shift has no hole, and is that of the depth of r²SCAN's 1s level, for the metals too. A shift with the hole comes from the cost in total energy of taking an electron from one atom's O 1s, In 3d, Ga 2p or Zn 2p shell and out of the cell, while the valence electrons relax, without spin, and the atoms and the other core electrons are held. That cost less the 1s level's depth is set against its mean over eight O, or two atoms of that metal, drawn at random from the perfect cell, and the difference is added to the initial-state shift. A defect's cell is aligned with the perfect one on the levels of the half of the atoms that lie furthest from the defect. The atoms described are any hydroxyl's O, the nearest metal to any H on metal and, where electrons are trapped, the nearby metal or pair of metals whose spheres gain most s electrons in r²SCAN. Beside an H, those must also match the metals that hold the electrons in our DFT code. If that leaves no O or no metal, the most changed one is added, which is that within 4 Å whose 1s level the defect moves most, up or down. In, Ga and Zn count as bonded to O within 2.65, 2.35 and 2.5 Å, and to H within 2.45, 2.2 and 2.25, and H to O within 1.3.", "film's_making": "The film is modelled by 7 cubic, periodic and stoichiometric cells of 162 atoms, with no surface and no hydrogen of their own. A learned potential cooled each from a melt, at 10 K/ps from 1,900 to 700 K, at no pressure. 1 more of this film's cells was dropped for beginning to crystallise. r²SCAN relaxed the cells to zero pressure, though a cube keeps a shear stress of about 1 GPa, and aged them: it put a vacancy (neutral, and +2) or a proton at each O, or a hydride beside each metal atom, relaxed, undid that and relaxed again, and kept any form that was over 0.04 eV lower with no O–O or metal–metal bond. A wider search can still find lower ones. A sputtered or ALD film isn't made so, and its structure may differ.", "known_errors": "An initial-state shift can have the wrong sign beside a defect: in our first 450 or so defects, r²SCAN's hole added 0.4 to 1.0 eV at a hydroxyl, and took 0.3 to 1.0 eV from a metal with trapped electrons, 0.2 ± 0.1 from a hydride's metal and 0.1 ± 0.2 from an O beside a vacancy. Beside a charged defect that was alone, with no free carriers, the shifts would be roughly 0.2 eV higher for each positive charge and lower for each negative one, which can be 100% of them, and that isn't added. The few drawn atoms leave the zero of the shifts with a hole unsure by about 0.04 eV, or 8% of a shift of 0.5 eV. In five defects' cells, a cutoff of 600 eV or four k-points moved r²SCAN's shifts by at most 0.01 eV, or 2% of their mean size. Between gases, such shifts were within about 5% of those of PySCF with all electrons, though each metal had only two or three gases. No larger cell was tried, and no second code has repeated a film.", "lab_check": "Against hydroxyls' measured O 1s shifts in eight crystalline hydroxides and oxyhydroxides, r²SCAN's were 14% (0.16 eV) off on average, mostly too small, which passes our bar of 25%. LAK's and HSE06's were 12% off. In amorphous InGaZnO₄, ZnGa₂O₄ and ZnAl₂O₄, seven separations of O 1s from a metal's line, less the same in that metal's own oxide, were 92% (0.23 eV) off in r²SCAN, which misses that bar, though the sources themselves scatter by 0.1 to 0.3 eV. The shifts of metal–metal bonds in GaSe and InSe had the right sign and were 33% too small, but are too few for a test. No shift at a vacancy or a hydride was checked.", "series": "XPS shifts: oxygen vacancies in amorphous In–Ga–Zn oxide (In:Ga:Zn = 5:1:6)", "cell": {"name": "cell 6, site 133", "atoms_with_no_defect": "In30 Ga6 Zn36 O90", "side_Å": 12.75, "film's_density_g/cm³": 6.14}, "charge": "0", "metals_about_the_vacant_site_in_the_perfect_film": "In3", "atoms_within_4_Å_of_the_defect_or_described_below,_by_their_numbers_in_this_cell,_xyz_in_Å": "the vacant site: 0.00 0.00 0.00; In 20: 1.45 -0.35 0.20; In 9: -0.51 -0.92 -1.93; O 83: 1.65 1.31 1.44; In 19: -0.29 1.67 1.91; O 113: -2.56 -0.13 -1.38; O 160: -0.34 -0.17 2.97; O 154: -2.25 1.72 1.11; O 141: 2.60 -0.25 -1.56; O 81: -1.42 -2.65 -0.59; O 146: -1.02 2.51 -1.77; O 108: 2.43 -1.65 1.65; In 23: -3.42 0.10 0.50; Zn 71: 0.88 -1.83 2.85; O 73: -2.70 -1.38 1.86; In 16: 1.57 1.40 -2.92; Ga 32: -1.69 -2.95 1.19; O 135: 2.31 2.46 -1.37; O 127: 1.09 -2.41 -2.56; Zn 61: -1.70 3.37 -0.14; O 136: 0.02 3.70 0.97; O 76: 0.45 -0.11 -3.84", "about_this_form": ["In r²SCAN this form's highest filled level lies 0.3 to 0.7 eV under the conduction edge. ", "The film doesn't go back once this defect is undone, so its changes include a lasting rearrangement."], "atoms": [{"line": "O 1s of atom 83", "is": "the most changed O within 4 Å", "neighbours_(and_how_many_O_each_metal_has)": "In at 2.03 Å (5 O), In at 2.08 Å (3 O), In at 2.09 Å (5 O)", "from_the_defect_Å": 2.55, "in_the_perfect_film": "In at 2.06 Å (5 O), In at 2.07 Å (6 O), In at 2.11 Å (6 O)", "moved_from_there_Å": 0.49, "initial-state_shift_in_r²SCAN_eV": -0.18, "of_which_the_change_from_the_perfect_film_eV": 0.5, "shift_with_the_hole_eV": {"r²SCAN": -0.32, "LAK": -0.33, "HSE06": -0.32}}, {"line": "In 3d of atom 20", "is": "a metal with a share of the trapped electrons", "neighbours": "O at 2.08, 2.11 and 2.18 Å; nearest metal In at 2.96 Å", "from_the_defect_Å": 1.5, "in_the_perfect_film": "O at 2.07, 2.09, 2.11, 2.15, 2.26 and 2.58 Å; nearest metal In at 3.03 Å", "moved_from_there_Å": 0.69, "s_electrons_gained_in_r²SCAN": 0.14, "initial-state_shift_in_r²SCAN_eV": 0.42, "of_which_the_change_from_the_perfect_film_eV": 0.98, "shift_with_the_hole_eV": {"r²SCAN": -0.21, "LAK": -0.24, "HSE06": -0.22}}, {"line": "In 3d of atom 9", "is": "a metal with a share of the trapped electrons", "neighbours": "O at 2.13, 2.27, 2.27, 2.28 and 2.37 Å; nearest metal Zn at 2.94 Å", "from_the_defect_Å": 2.2, "in_the_perfect_film": "O at 2.10, 2.20, 2.22, 2.23, 2.25 and 2.25 Å; nearest metal Zn at 3.04 Å", "moved_from_there_Å": 0.17, "s_electrons_gained_in_r²SCAN": 0.09, "initial-state_shift_in_r²SCAN_eV": 0.49, "of_which_the_change_from_the_perfect_film_eV": 0.46, "shift_with_the_hole_eV": {"r²SCAN": -0.11, "LAK": -0.12, "HSE06": -0.15}}], "other_atoms_within_4_Å": {"columns": "the atom (and its neighbours), its distance from the defect in Å, its initial-state shift in r²SCAN, and the change in that from the perfect film, in eV", "rows": ["In 19 (5 O, was 6 O) 2.56 0.15 0.53", "O 113 (In4) 2.92 0.09 0.03", "O 160 (InGaZn) 3.00 0.06 0.35", "O 154 (In2Zn2) 3.04 0.27 0.28", "O 141 (In4, was In3) 3.04 -0.23 0.41", "O 81 (In2GaZn) 3.07 0.34 -0.05", "O 146 (In2Zn, was In3Zn) 3.24 -0.06 -0.15", "O 108 (InZn3) 3.37 0.31 0.12", "In 23 (5 O) 3.45 0.13 0.02", "Zn 71 (4 O) 3.50 0.13 0.30", "O 73 (In2Ga2) 3.56 0.79 -0.14", "In 16 (5 O) 3.60 0.14 -0.24", "Ga 32 (4 O) 3.61 0.35 0.09", "O 135 (In3, was In4) 3.64 -0.43 -0.30", "O 127 (In3Zn) 3.68 -0.27 0.04", "Zn 61 (5 O) 3.78 0.07 -0.02", "O 136 (In3Zn) 3.82 0.09 0.13", "O 76 (In3Ga) 3.87 0.30 -0.10"]}, "initial-state_shifts_in_r²SCAN_of_the_cell's_89_O": {"mean_change_from_the_perfect_film_of_the_13_within_4_Å_eV": 0.09, "greatest_eV": {"here": 0.83, "at_the_same_sites_in_the_perfect_film": 0.93}, "number_over_+0.8_eV": {"here": 1, "at_the_same_sites_in_the_perfect_film": 1}}, "mean_seconds_for_one_hole_on_16_vCPUs,_with_the_last_two_starting_from_r²SCAN's_orbitals": {"the start in PBEsol": 242, "r²SCAN": 440, "LAK": 501, "HSE06": 2613}, "run_times": ["r²SCAN ground state, with core levels and field gradients, in VASP, 2 runs (161 to 162 atoms): 406 to 634 s each on 16 vCPUs (AMD EPYC, Intel Xeon).", "single points with a core hole in r²SCAN, then LAK, then HSE06, in VASP, 3 runs (161 atoms): 3,010 to 4,267 s each on 16 vCPUs (AMD EPYC).", "LAK ground state, with core levels and field gradients, in VASP (161 atoms): 987 s on 16 vCPUs (Intel Xeon).", "HSE06 ground state, with core levels and field gradients, in VASP (161 atoms): 2,997 s on 16 vCPUs (AMD EPYC)."]}